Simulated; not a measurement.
{"formula": "ZnRh2O4", "space_group": "Fd-3m", "property": "electronic permittivity and Born charges", "method": {"name": "HSE06 perturbation theory, with the ions held, on the structure from r²SCAN", "program": "dft", "known_error": "In our tests of HSE06 on 19 crystals without moments, the electronic permittivity was typically 2% from the measured one, and at worst 35% too low."}, "notes": ["The indices and the reflectance, at normal incidence, hold well below the gap and above the vibrations, and the polarisability is by Clausius and Mossotti's relation.", "Tensors have x along a and y in the plane of a and b, and a Born tensor is that of the atom at its site's listed position, with a row for each direction of the field.", "The structure's stability wasn't tested in HSE06.", "The remaining notes are on the crystal's structure and ground state.", "The gap of an oxide of Zn, Cd, In or tetravalent Sn in r²SCAN is often half the real one."], "caution": "Some of these results are doubtful; see the notes after them.", "structure": {"origin_choice": 2, "cell": {"a": 8.52}, "sites": [["Zn", "8a", 0.125, 0.125, 0.125], ["Rh", "16d", 0.5, 0.5, 0.5], ["O", "32e", 0.2599, 0.2599, 0.2599]], "relaxed_in": "r²SCAN", "starting_structure": "a measured one from the Crystallography Open Database"}, "values": {"electronic_permittivity": 5.68, "refractive_index": 2.38, "principal_refractive_indices": [2.383, 2.383, 2.383], "birefringence": 0.0, "reflectance_below_the_gap": 0.167, "electronic_polarisability_Å3_per_formula_unit": 11.2, "electronic_permittivity_tensor": [[5.68, 0, 0], [0, 5.68, 0], [0, 0, 5.68]], "born_charges_e": [{"site": "Zn", "mean": 2.46}, {"site": "Rh", "mean": 2.82, "tensor": [[2.82, 0.61, 0.61], [0.61, 2.82, 0.61], [0.61, 0.61, 2.82]]}, {"site": "O", "mean": -2.02, "tensor": [[-2.02, 0.02, 0.02], [0.02, -2.02, 0.02], [0.02, 0.02, -2.02]]}]}, "ground_state": {"method": "r²SCAN", "program": "dft", "energy_above_hull_meV_per_atom": 0, "magnetic_order": "none"}, "notes_on_the_results": {"notes": ["Where the gap without exact exchange is narrow or closed, as it is here, HSE06's electronic permittivity can be far off."]}, "run_times": {"this_property": ["HSE06 single point (14 atoms, 4×4×4 k-mesh): 18 s on 16 vCPUs (AMD EPYC).", "HSE06 DFPT permittivity and Born charges with their ground state (14 atoms, 4×4×4 k-mesh, 4×4×4 k-mesh for the field's response in a reduced basis, 2×2×2 k-mesh for the exact exchange in that response): 3.0 min on 16 vCPUs (AMD EPYC).", "Together these used 53 vCPU-minutes."]}}